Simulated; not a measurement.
{"film": "amorphous SnO₂", "guest": "Sn", "method": "Plane-wave PAW DFT in our DFT code, at Γ, in fixed periodic cells with one added atom of the guest. Many starts were proposed by a learned potential, and r²SCAN found every structure here, with a cutoff of 330 eV, coarse grids and a held total spin. Energies are single points at those structures, with a free spin and the program's search for lower electronic states, in r²SCAN, r²SCAN+rVV10 and PBEsol at 570 eV, and in HSE06 and DD-PBE0 at 510 eV. (The cutoffs are smooth, and the program's warnings quote their upper ends, 10% higher.) Another method may prefer another site, spin or path than r²SCAN's. DD-PBE0 is PBE0 with 1/ε∞ of exact exchange, here 0.23. A full shell with a wide gap was tested for a magnetic state only in r²SCAN. There is no spin–orbit coupling, and no thermal or zero-point term. A cell's highest filled and lowest empty Kohn–Sham levels are given where they lie at the guest, shifted for its images, which can put them outside the gap.", "cells": "The film is modelled by 6 periodic cells, with no surface, which were chosen from 8 for a low energy and a wide gap. First the learned potential PET-MAD-S 1.6 quenched them from the melt at a median rate of about 60 K/ps, with springs to keep hot anions from pairing. r²SCAN, in an earlier build of our DFT code, then aged each by keeping whichever of over 100 local disturbances lowered it, and r²SCAN+rVV10 relaxed it to zero stress. This record uses 2 of them.", "check_against_measurements": "We found no measured energy of solution or charge level to check these against. Ten ions' bonds in silica, two silicate glasses and As₂Se₃ were a mean of 3.7% from those in X-ray absorption, and mostly too long, which missed our mark of 3%. The measured ions have compensating charges nearby, which these lack, and six are in a glass of another composition.", "known_errors": "Cells scatter by a median 0.14 eV, and in 10 trials another seed's first search moved the stablest energy by a mean of 0.15 eV (each about 6% of a typical one), and at worst by 0.65 eV. In cells four times as large, 9 energies at charge +1 moved by a mean of 0.02 eV (about 1%), 16 at +2 by 0.10 eV (2%), and 10 at higher charges by 0.25 eV (5%), and at worst by 0.53 eV. About a tenth of charged sites have a potential that is centred away from the guest, and can be further off. VASP's r²SCAN, at the same structures, differed from 21 energies of solution by a mean of 0.04 eV (1.5%). A search twice as hard found a site over 0.1 eV lower for 16 of 81 charges, and ended that much higher for 3. Real films have rarer and deeper sites, and other defects, than a few small cells do, and their density may differ.", "film_alone": {"atoms_in_a_cell": {"O": 70, "Sn": 35}, "density_g_per_cm3": 6.86, "r²SCAN_permittivity_at_Γ_as_a_median_of_three_cells": {"static": 14.66, "optical": 4.26}, "gap_at_Γ_eV": {"r²SCAN": 1.22, "r²SCAN+rVV10": 1.19, "PBEsol": 0.62, "HSE06": 2.26, "DD-PBE0": 2.8}}, "definitions": "An energy of solution is that of moving one atom from its own crystal (white (β) Sn, relaxed in each semilocal method on a dense mesh), or from the vacuum, to the lowest site found in a cell. Any electrons go to or from the middle of that method's gap. A real contact sets another Fermi level, and each eV higher adds the charge × 1 eV, so a negative energy needn't mean that the metal dissolves. A charge is the whole cell's, and needn't be the guest's oxidation state. Its images are corrected by Kumagai and Oba's scheme. Charges from 0 to +4 were tried. A learned potential relaxed over 100 starts in a cell, in its voids and its bonds, and at each charge r²SCAN relaxed the lowest few and some others. In cell 1 r²SCAN also started from low sites found there for Ti and Mn. In cell 2 r²SCAN also started from low sites found there for Ti and Mn. The guest replaces no atom, so a slow reaction with the film could end lower. A charge has values only if r²SCAN leaves no loose electron, hole or spin in the film in at least half of the cells, though the film's own bonds may take up or give a pair of electrons. A level under 0 or over the gap lies in a band. Two of the film's atoms count as bonded up to 0.33 Å over their covalent radii's sum, unless both are Si, Ge, B or P and they share two or more N, O or C neighbours. A bond is listed as broken or made only if their distance also changes by over 0.5 Å, and a metal's contacts with metals, Si or Ge aren't listed.", "stablest_charge_at_mid-gap": {"r²SCAN": "+4", "r²SCAN+rVV10": "+4", "PBEsol": "+4", "HSE06": "+4", "DD-PBE0": "+4"}, "its_mean_energy_of_solution_eV": {"from_its_crystal": {"r²SCAN": -6.43, "r²SCAN+rVV10": -6.66, "PBEsol": -6.16}, "from_the_free_atom": {"r²SCAN": -9.56, "r²SCAN+rVV10": -10.05, "PBEsol": -9.72, "HSE06": -10.91, "DD-PBE0": -10.83}}, "references'_moments_μB": {"the_free_atom": 2.0}, "methods_agree_on": {"the_sign_from_its_crystal": true, "the_sign_from_the_free_atom": true}, "by_charge": {"+4": {"mean_from_its_crystal_eV": {"r²SCAN": -6.43, "r²SCAN+rVV10": -6.66, "PBEsol": -6.16}, "mean_from_the_free_atom_eV": {"r²SCAN": -9.56, "r²SCAN+rVV10": -10.05, "PBEsol": -9.72, "HSE06": -10.91, "DD-PBE0": -10.83}, "r²SCAN_lowest_sites": {"cell 1": {"from_its_crystal_eV": -5.58, "charge_correction_in_that_eV": 1.27, "film's_bonds_changed": {"broken": {"Sn–O": 24}, "made": {"Sn–O": 26}}, "neighbours_Å": "O 1.95, O 2.00, O 2.03, O 2.17, O 2.17, O 2.38", "guest's_Bader_charge_e": 2.59, "cell's_moment_μB": 0, "atoms_within_3.6_Å_of_the_guest_xyz": "O -0.32 -1.88 -0.38; O 0.56 1.27 -1.43; O 1.12 1.25 1.15; O -1.31 -0.52 1.66; O -2.04 0.22 -0.71; O 2.19 -0.92 -0.03; Sn 2.12 2.16 -0.35; Sn -1.30 -2.62 1.22; O 0.64 -2.79 1.92; Sn -3.41 -0.25 0.73; O 0.92 -0.28 3.41"}, "cell 2": {"from_its_crystal_eV": -7.28, "charge_correction_in_that_eV": 0.68, "film's_bonds_changed": {"broken": {"Sn–O": 33}, "made": {"Sn–O": 26}}, "neighbours_Å": "O 1.98, O 2.00, O 2.02, O 2.04, O 2.06, O 2.08", "guest's_Bader_charge_e": 2.66, "cell's_moment_μB": 0, "atoms_within_3.6_Å_of_the_guest_xyz": "O -1.61 1.13 -0.24; O 1.26 -1.11 1.07; O 1.45 1.01 -0.97; O 0.03 -1.50 -1.38; O 0.54 1.28 1.51; O -1.38 -1.35 0.78; Sn 2.37 0.26 2.06; Sn -1.21 -2.89 -0.52; Sn -1.80 -1.15 2.78; Sn 1.90 2.94 -0.33; Sn -1.68 2.76 -1.40; O 3.45 -0.78 -0.07; O -1.77 0.79 2.98"}}}}, "charges_with_no_value": {"0": "In r²SCAN an electron lies in the film, away from the guest, in most or all of the cells.", "+1": "In r²SCAN an electron lies in the film, away from the guest, in most or all of the cells.", "+2": "In r²SCAN an electron lies in the film, away from the guest, in most or all of the cells.", "+3": "In r²SCAN an electron lies in the film, away from the guest, in most or all of the cells."}, "doubts": ["Some of these results are doubtful; see the notes after them."], "notes_on_the_results": {"doubts": ["The search found the cell lower at mid-gap at charge +3, which has no value.", "At charge +4 in cell 1, the charge may only just stay at the guest, as it didn't in the search's first look, which can have been at another site.", "At charge +4, the cells' sites rank quite differently in HSE06 than in r²SCAN, so the mean there is probably too high, and its levels unsure."]}, "run_times": ["the guest's starting places, by geometry alone, 2 runs: 5 to 7 s each on 4 vCPUs (AMD EPYC 9755).", "relaxations with a learned potential, and not DFT, 20 runs (106 atoms): 3 to 19 s each on one shared H100.", "relaxations at each charge, in r²SCAN at the searches' cutoff, in our DFT code, 2 runs (106 atoms): 39 to 41 s each on one H100.", "relaxations at each charge, in r²SCAN at the searches' cutoff, in our DFT code, 4 runs (106 atoms): 1 to 112 s each on 4 vCPUs (AMD EPYC 9755).", "single points in r²SCAN, then r²SCAN+rVV10, then PBEsol, with the search for lower states, in our DFT code, 4 runs (105 to 106 atoms): 126 to 170 s each on 8 vCPUs (AMD EPYC, AMD EPYC 9755).", "single points in HSE06, then DD-PBE0, with the search for lower states, in our DFT code, 2 runs (105 atoms): 25 to 34 s each on one H200.", "relaxations of the film with the guest taken out, in r²SCAN at the searches' cutoff, in our DFT code, 3 runs (105 atoms): 128 to 338 s each on 4 vCPUs (AMD EPYC 9755).", "single points in r²SCAN, with the search for lower states, in our DFT code, 3 runs (105 atoms): 64 to 100 s each on 8 vCPUs (AMD EPYC 9755).", "single points in HSE06, then DD-PBE0, with the search for lower states, in our DFT code, 2 runs (106 atoms): 26 to 31 s each on one H100.", "the free atom in r²SCAN, in our DFT code (1 atoms): 185 s on 8 vCPUs (AMD EPYC).", "the free atom in r²SCAN+rVV10, in our DFT code (1 atoms): 380 s on 8 vCPUs (AMD EPYC).", "the free atom in PBEsol, in our DFT code (1 atoms): 100 s on 8 vCPUs (AMD EPYC).", "the free atom in HSE06, in our DFT code (1 atoms): 107 s on 8 vCPUs (AMD EPYC).", "the free atom in DD-PBE0, in our DFT code (1 atoms): 369 s on 8 vCPUs (Intel Xeon).", "the guest's own crystal, relaxed in r²SCAN, in our DFT code (4 atoms): 27 s on 8 vCPUs (AMD EPYC).", "the guest's own crystal, relaxed in r²SCAN+rVV10, in our DFT code (4 atoms): 42 s on 8 vCPUs (AMD EPYC).", "the guest's own crystal, relaxed in PBEsol, in our DFT code (4 atoms): 17 s on 8 vCPUs (AMD EPYC)."]}